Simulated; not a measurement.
{"formula": "Na10Be4Si4O17", "space_group": "P-43m", "property": "band gap under pressure", "method": {"name": "r²SCAN, from cells of slightly less and more volume with the shape and atoms relaxed, at 0 K", "program": "dft", "known_error": "In our tests of r²SCAN on nine mostly stiff crystals without moments, the gap's dE/d ln V was on average 1.0 eV from the measured one and its dE/dP 7 meV per GPa, though a soft crystal's error per GPa can be many times that."}, "notes": ["The remaining notes are on the crystal's structure and ground state.", "The gap in r²SCAN is typically 20 to 30% too narrow, by our tests."], "caution": "Some of these results are doubtful; see the notes after them.", "values": {"gap_slope_with_pressure_meV_per_GPa": 90.6, "gap_slope_with_log_volume_eV": -6.87, "least_direct_gap_slope_with_log_volume_eV": null, "hydrostatic_bulk_modulus_GPa": 75.9}, "structure": {"cell": {"a": 7.254}, "sites": [["Na", "3c", 0, 0.5, 0.5], ["Na", "3d", 0.5, 0, 0], ["Na", "4e", 0.3403, 0.3403, 0.3403], ["Be", "4e", 0.1331, 0.1331, 0.1331], ["Si", "4e", 0.7794, 0.7794, 0.7794], ["O", "1a", 0, 0, 0], ["O", "4e", 0.6526, 0.6526, 0.6526], ["O", "12i", 0.2612, 0.2612, 0.0001]], "relaxed_in": "r²SCAN", "starting_structure": "a calculated one from the Materials Project"}, "ground_state": {"method": "r²SCAN", "program": "dft", "energy_above_hull_meV_per_atom": 3, "band_gap_eV": 4.88, "magnetic_order": "none"}, "notes_on_the_results": {"notes": ["With 2% less and more volume (steps of 0.02 in ln V), and the shape and atoms relaxed, the pressure changes by +1.59 and −1.44 GPa, which is a bulk modulus of 75.9 GPa.", "The r²SCAN gap changes by +138 meV when squeezed and by −137 meV when stretched, so dE/d ln V is −6.87 eV and dE/dP is 90.6 meV per GPa.", "The least direct gap changes by +117 meV when squeezed and by −149 meV when stretched. Those make no single slope. The squeezed side alone gives a dE/d ln V of −5.83 eV and the stretched side −7.47, and neither counts as a result."]}, "run_times": {"this_property": ["r²SCAN relaxation in a fixed cell, 3 runs (35 atoms, 5×5×5 k-mesh): from 23 s (4 steps) to 40 s (5 steps) on 16 vCPUs, summing to 93 s.", "r²SCAN single point with band energies, 3 runs (35 atoms, 32 k-points, bands at 17 k-points): 10 to 13 s each on 16 vCPUs (AMD EPYC), summing to 35 s.", "Together these used 34 vCPU-minutes."]}}